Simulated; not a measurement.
{"formula": "Au2BiSb3", "space_group": "R-3", "property": "electric field gradients and quadrupole couplings", "method": {"name": "r²SCAN+rVV10", "program": "dft", "known_error": "These runs use's own PAW data, which differ from the ground state's."}, "notes": ["Spin–orbit coupling is left out, which can move the gradients at and beside Au, Bi and Sb. In our tests it moved some heavy elements' by next to nothing, and Bi's in Bi₂Se₃ by over half."], "caution": "Some of these results are doubtful; see the notes after them.", "values": {"sites": {"Au1": {"Vzz_1e21_V_per_m2": null}, "Au2": {"Vzz_1e21_V_per_m2": 2.22, "asymmetry": 0.81, "isotope": "197Au", "quadrupole_coupling_size_MHz": 29.4, "highest_NQR_line_MHz": 16.2}, "Bi": {"Vzz_1e21_V_per_m2": -11.5, "asymmetry": 0.0, "Vzz_axis": "along c (towards a neighbouring Bi)", "isotope": "209Bi", "quadrupole_coupling_size_MHz": 117, "highest_NQR_line_MHz": 19.6}, "Sb": {"Vzz_1e21_V_per_m2": -2.06, "asymmetry": 0.77, "isotope": "121Sb", "quadrupole_coupling_size_MHz": 27.1, "highest_NQR_line_MHz": 7.43}}}, "structure": {"cell": {"a": 9.662, "c": 11.452}, "sites": [["Au", "3a", 0, 0, 0], ["Au", "9e", 0.5, 0, 0], ["Bi", "6c", 0, 0, 0.3689], ["Sb", "18f", 0.0034, 0.2527, 0.8759]], "relaxed_in": "r²SCAN+rVV10", "starting_structure": "a calculated one, made by putting other elements into a structure from the Materials Project or the Crystallography Open Database and relaxing it with the learned potential PET-OMat"}, "ground_state": {"method": "r²SCAN+rVV10", "program": "dft", "energy_above_hull_meV_per_atom": 9, "magnetic_order": "none"}, "notes_on_the_results": {"notes": ["The gradients are for atoms at rest. Vzz is the tensor's principal value of largest size. A coupling is the size of eQVzz/h, for the isotope's tabulated quadrupole moment Q (Stone, IAEA, INDC(NDS)-0833, 2021, and for Bi arXiv:2503.19488). A site's number counts its element's sites in the structure's order.", "In 10²¹ V/m², Vzz comes out as −0.24 (asymmetry 0.00) at Au1. That isn't given as a value, since it changes much with the k-points.", "By Löwdin's projections in the DFT code, Bi's p orbital along the axis of Vzz holds 1.03 electrons, and the two across it 1.11 each on average. These counts move charge from anions to cations, so they compare only between sites with like neighbours, and to about 0.03 electron. In our tests an imbalance of under 0.2 electron followed the gradient poorly.", "The gradient at Au2 is less sure than the known error says. Those of linear gold(I) were 11 to 38% too small, and those of square-planar gold(III) up to 1.9 mm/s off, most of all where the measured one is near zero.", "At Au2 and Sb, a coarser mesh of k-points may change the gradient by up to a quarter, or by 0.04 × 10²¹ V/m² where it is small.", "Where the asymmetry is near 1, Vzz's sign and axis say little."]}, "run_times": {"this_property": ["r²SCAN+rVV10 single point with electric field gradients (12 atoms, 648 k-points): 61 s on 4 vCPUs (Intel Xeon).", "r²SCAN+rVV10 single point with electric field gradients on a coarser k-mesh as a check (12 atoms, 275 k-points): 83 s on 4 vCPUs (Intel Xeon).", "r²SCAN+rVV10 single point (12 atoms, 275 k-points): 17 s on 16 vCPUs (Intel Xeon).", "Together these used 14 vCPU-minutes."]}}